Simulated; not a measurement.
{"material": "amorphous C₉₀B₅N₅ at 3.092 g/cm³", "nominal_atomic_percent": {"B": 5.0, "C": 90.0, "N": 5.0}, "how_its_cells_were_made": "Learned potentials (NEPs) cooled 6 melts of about 100 atoms (starting temperature 5000 to 6000 K) at 43 to 210 K/ps, at the stated density. Of several coolings of each, the amorphous one of lowest energy was annealed by the learned potential PET-MAD. The amorphous ones were 6 from NEP89. VASP, in r²SCAN+rVV10 without spin, then relaxed each glass's atoms at 0 K. Springs hindered gas molecules from forming while it was hot. The density is an input. So fast a quench leaves far more dangling bonds than a real film has, and the composition may really crystallise or unmix.", "cells": 6, "density": {"method": "It's an input.", "g_per_cm3": 3.09}, "pressure": {"method": "The static pressure at that density, in r²SCAN+rVV10 by our DFT code.", "known_error": "It was within 1.5 GPa of VASP's in 19 films. It depends on the quench, and isn't a prediction of a deposited film's stress.", "gpa": 7.4}, "thermal_conductivity": {"method": "Calculated by the harmonic theory of Allen and Feldman, in r²SCAN+rVV10 without spin, by our plane-wave PAW DFT code. That relaxed each cell's atoms again at its volume, to 0.003 eV/Å, and found its force constants by perturbation theory, at 500 eV and the k-point (¼, ¼, ¼). They were interpolated to 4×4×4 wavevectors, with the long-ranged forces of the Born charges. Those forces are left out in cells 1, 2 and 6, where the filled and empty levels at that k-point, which may be a defect's, lie within 0.5 eV, and the levels there are smeared by 0.05 eV. A mode's diffusivity sums its couplings to the others by the heat flux, and we gave that sum's delta function a Gaussian's standard deviation of 2.9 to 3 meV, which is four spacings of the lower half of the modes. The modes have Bose–Einstein statistics, and the structure is frozen at every temperature. Anharmonicity, the long free paths of sound waves, any electrons' heat and a film's interfaces are left out.", "known_error": "It failed its check, and can read far too low. For 17 films of silicon nitride, silicon and carbon at room temperature, it gave a median 0.7 of the measured value, and 0.4 to 1.0 for eight in ten. It told them apart no better than one constant does. Hydrogenated silicon came out at a third of the measured value, and a bulk diamond-like carbon at under a tenth. Three carbon films read 0.8 to 1.5 at room temperature, and 0.4 to 0.9 at 100 K.", "numerical_tests": "In tests on ten networks' cells, more k-points moved the value at 300 K by 1% or less, and the Born charges' forces by up to 3%. Twice the atoms raised silicon's by 11%. VASP's force constants, with our own sum, agreed within about 1% in one cell.", "cautions": ["Some of these results are doubtful; see the notes after them."], "at_300_k_w_per_m_k": 2.22, "its_standard_error_over_the_cells": 0.02, "by_cell_at_300_k_w_per_m_k": {"1": 2.19, "2": 2.18, "3": 2.25, "4": 2.29, "5": 2.18, "6": 2.21}, "thermal_diffusivity_at_300_k_mm2_per_s": 1.08, "by_temperature_w_per_m_k": {"100 K": 0.461, "150 K": 0.91, "200 K": 1.38, "250 K": 1.83, "300 K": 2.22, "400 K": 2.81, "500 K": 3.21, "600 K": 3.47}, "notes_on_the_results": {"cautions": ["In every cell, halving or doubling the Gaussian changes the value at 300 K by 15 to 20%.", "In every cell, halving or doubling the Gaussian changes the value at 100 K by 45 to 54%."]}}, "minimum_thermal_conductivity": {"method": "Cahill and Pohl's formula, for comparison, with the speeds of sound from Voigt's averages of VASP's r²SCAN+rVV10 elastic constants. For those a learned potential proposed how the ions follow a strain.", "known_error": "For 17 films, the value at 300 K was a median 0.75 of the measured one, and 0.55 to 1.5 for eight in ten. It told them apart no better than one constant does.", "longitudinal_and_transverse_speeds_km_per_s": [15.5, 9.73], "at_300_k_w_per_m_k": 1.8, "at_high_temperature_w_per_m_k": 5.6}, "thermodynamics": {"method": "Our harmonic sums over the same r²SCAN+rVV10 modes of our DFT code, at constant volume.", "known_error": "They weren't checked against measurements. They leave out anharmonicity, expansion, the glass transition and the configurational entropy.", "heat_capacity_j_per_g_k": {"100 K": 0.0559, "150 K": 0.165, "200 K": 0.316, "250 K": 0.488, "300 K": 0.663, "400 K": 0.978, "500 K": 1.22, "600 K": 1.41}, "vibrational_entropy_at_300_k_j_per_k_and_mole_of_atoms": 3.85, "zero_point_energy_mev_per_atom": 168.0}, "vibrations": {"method": "Our sums over the same harmonic r²SCAN+rVV10 modes and Allen–Feldman diffusivities of our DFT code, with the cells pooled. A participation ratio is 1 where all atoms share a mode's energy equally.", "known_error": "They weren't checked against measurements. In four cells of various glasses, VASP's wavenumbers agreed within about 5 cm⁻¹ (root mean square). So small a cell describes the lowest band poorly, and overstates a localised mode's participation ratio.", "columns": ["per cent of the modes", "their mean diffusivity in mm²/s", "per cent of the conductivity at 300 K", "their mean participation ratio at Γ", "per cent of the infrared intensity at Γ, by the Born charges of cells 3, 4 and 5"], "by_wavenumber_per_cm": {"0 to 100": [0.1, 9.317, 2.2, null, 0.0], "100 to 200": [0.5, 6.608, 9.8, 0.08, 0.0], "200 to 300": [2.2, 2.658, 15.3, 0.33, 1.4], "300 to 400": [4.6, 1.394, 14.8, 0.43, 2.4], "400 to 500": [6.5, 1.078, 13.8, 0.44, 3.3], "500 to 600": [7.7, 0.976, 12.6, 0.5, 3.9], "600 to 700": [8.8, 0.906, 10.8, 0.53, 5.0], "700 to 800": [9.4, 0.832, 8.5, 0.54, 5.1], "800 to 900": [9.5, 0.716, 5.8, 0.52, 5.9], "900 to 1000": [9.5, 0.537, 3.3, 0.44, 9.0], "1000 to 1100": [10.4, 0.368, 1.9, 0.41, 9.0], "1100 to 1200": [10.3, 0.246, 0.9, 0.37, 8.3], "1200 to 1300": [7.8, 0.141, 0.3, 0.26, 10.6], "1300 to 1400": [5.8, 0.065, 0.1, 0.15, 6.3], "1400 to 1500": [2.8, 0.032, 0.0, 0.08, 9.9], "1500 to 1600": [1.7, 0.011, 0.0, 0.04, 10.1], "1600 to 1700": [1.5, 0.007, 0.0, 0.03, 6.1], "1700 to 1800": [0.7, 0.007, 0.0, 0.03, 3.3], "1800 to 1900": [0.2, 0.007, 0.0, 0.03, 0.3]}}, "dielectric_response": {"method": "Perturbation theory in r²SCAN+rVV10 by our DFT code, on a shifted 2×2×2 mesh, with the ions' part from the harmonic modes at Γ. One soft mode can dominate that part in a cell, so these are medians over cells 3, 4 and 5.", "known_error": "These weren't checked against measurements, and defect levels in a quenched cell's gap can inflate them. In 16 cells the electronic constant was a median 7% above that of a method in VASP, and the static one 11%. In cell 5, the program warned that the k-points may be too few for this response.", "electronic_dielectric_constant": 8.72, "static_dielectric_constant": 9.58, "mean_born_charges_e": {"B": 1.07, "C": 0.02, "N": -1.43}}, "run_times": ["r²SCAN+rVV10 relaxation, perturbation theory and Allen–Feldman sums in our DFT code, 3 runs (100 atoms): 266 to 293 s each on 16 vCPUs (AMD EPYC).", "r²SCAN+rVV10 relaxation, perturbation theory with a field and Allen–Feldman sums in our DFT code, 3 runs (100 atoms): 331 to 391 s each on 16 vCPUs (AMD EPYC)."]}